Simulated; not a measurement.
{"formula": "Y2Cu12Al5", "space_group": "R-3m", "property": "optical response and colour of a metal", "method": {"name": "r²SCAN", "program": "dft", "known_error": "In our tests on 21 metals, its reflectance near 633 nm missed the measured one by 4 percentage points in the median, but by 19 to 28 in copper, TiN and AuAl₂, and in an earlier test by 38 in VN."}, "notes": ["The spectrum is that of independent particles, without local fields or spin–orbit coupling. The free electrons' damping isn't calculated, but taken as 0.1 eV. The transitions between bands are smeared by 0.1 eV, and their lifetimes, which would smooth peaks and dips, are left out.", "A reflectance is a flat surface's at normal incidence, and the colour is that of its mirror reflection in daylight. They and ε are means over polarisations. The film is free-standing and has that mean ε, and the sunlight is AM1.5G. The sphere is far smaller than the wavelength, and a value for a range is a mean over photon energy. The dip is the lowest clear local minimum from 390 to 750 nm, and its place is only rough.", "r²SCAN puts the filled d bands of Cu too high, so any transitions from them begin too low, in a true metal by some tenths of an eV.", "The lowest plasmon is taken as the first energy at which ε₁ rises through zero with an ε₂ under 2, or under 5 if that zero is sharp. The strongest peak of energy loss can lie far higher. Over 8 eV ε₁ often grazes zero, so the plasmon can be many eV wide, and another zero could have counted. Its energy hasn't been tested against measurement."], "values": {"unscreened_plasma_energy_of_free_electrons_eV": 4.17, "least_unscreened_plasma_energy_over_polarisations_eV": 3.87, "polarisation_of_plasmon_and_onset": "across c", "lowest_plasmon_eV": 14.55, "interband_onset_eV": null, "reflectance_percent": {"450 nm": 45, "550 nm": 63, "633 nm": 68, "650 nm": 69}, "permittivity_at_633_nm": {"ε1": -11, "ε2": 12}, "dip_in_reflectance": {"wavelength_nm": 440, "reflectance_percent": 44}, "interband_ε2": {"0.5 eV": 137, "0.75 eV": 81, "1 eV": 50, "1.25 eV": 32, "1.5 eV": 18, "2 eV": 12, "3 eV": 10, "5 eV": 6.1}, "plasmonic_quality_−ε1/ε2_at_633_nm": 0.93, "colour_CIELAB": {"L*": 83, "a*": -1, "b*": 15, "C*": 15}, "sunlight_absorbed_by_an_opaque_piece_percent": 30, "daylight_through_a_10_nm_film_percent": 35, "width_of_hyperbolic_range_eV": 0.0, "absorption_of_a_small_sphere_in_water_um2_per_um3": {"400 to 700 nm": 24, "700 to 1350 nm": 3.3}, "mean_interband_ε2_from_800_to_2500_nm": 57}, "structure": {"cell": {"a": 8.603, "c": 12.672}, "sites": [["Y", "6c", 0, 0, 0.3483], ["Cu", "18f", 0.294, 0, 0], ["Cu", "18h", 0.1665, 0.8335, 0.1808], ["Al", "6c", 0, 0, 0.099], ["Al", "9d", 0.5, 0, 0.5]], "relaxed_in": "r²SCAN", "starting_structure": "a calculated one from the Alexandria database"}, "ground_state": {"method": "r²SCAN", "program": "dft", "energy_above_hull_meV_per_atom": 49, "magnetic_order": "none"}, "notes_on_the_results": {"notes": ["The free electrons' plasma energy is 4.17 eV (4.3 across c and 3.9 along c). The plasmon is given for light polarised across c, where the crystal conducts best. With the transitions between bands, the lowest plasmon lies at 14.55 eV, where that polarisation's ε₁ rises through zero and ε₂, with the free electrons' part, is 0.90.", "Up to 8 eV, the mean ε₂ of the transitions between bands has a local peak of 11 at 3.9 eV. For light polarised across c, the ε₂ of the transitions between bands is already over 1 at 0.3 eV, the lowest energy that is looked at, so no onset is given. A clear window, in which it stays under 1 just above the plasmon, is looked for only where the plasmon lies under 5 eV.", "At 633 nm, by axis, ε is −14 + 12i across c and −5.8 + 12i along c. Depending on the polarisation, it reflects 73% across c and 57% along c, a contrast of 16 points.", "The absorption of a small sphere of it in water has no strong, clear peak between 0.5 and 5 eV, but rises to 87 μm² per μm³ by 5 eV. The sphere's plasmon needs ε₁ near −3.5 and a small ε₂.", "From 3.32 eV to 3.54 eV, ε₁ is negative for one polarisation and positive for another. But to count as hyperbolic it has to be larger in size than ε₂ in both, and no such range is 0.05 eV wide. Within that stretch it comes nearest at 3.40 eV, where ε is −1.9 + 10i across c and 0.48 + 10i along c."]}, "run_times": {"this_property": ["r²SCAN single point with independent-particle optics (19 atoms, 256 k-points, 228 bands, k·p interpolation between the k-points): 4.8 min on 4 vCPUs (Intel Xeon)."]}}